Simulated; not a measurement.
{"formula": "HfCoGe", "space_group": "Pnma", "property": "surface energy and work function", "of": {"face": "(1 0 0)", "terminations": ["2 Hf, with Co at 0.98 Å beneath it as cut", "Co, with Ge at 0.46 Å beneath it as cut"]}, "method": {"name": "r²SCAN on a slab", "program": "dft", "known_error": "In our r²SCAN tests on four faces of Fe and Ni, work functions were 0.25 to 1.0 eV too low, and Fe's mean surface energy matched measurement; other magnets' are untested."}, "notes": ["The surface stress is rough: in our test on one face of a metal, it went from 0.8 to 1.9 N/m with the mesh and the thickness.", "The moments are sizes, for each element's outermost atoms, however deep those lie. Each is within a sphere whose radius is about 0.4 of its atom's shortest bond, so a change in that bond at the face changes the value by that alone.", "The cut breaks 21.3 Hf–Co (2.75 to 3.14 Å), 21.3 Hf–Ge (2.76 to 3.21 Å), 7.1 Co–Ge (2.44 Å) and 7.1 Hf–Hf (3.29 Å) bonds per nm², for the two new faces together.", "The slab's two sides differ, so its energy and stress are their means, and any pair of numbers is in the order of the terminations.", "The slab is bare and stoichiometric. A learned potential (PET-OMat) chose its cut and starting positions, from which r²SCAN relaxed it, with its middle held. A reconstruction may have been missed, and no other thickness was tried.", "The values leave out spin–orbit coupling.", "The remaining notes are on the crystal's structure and ground state.", "r²SCAN can give a metal moments that are too large, or that the real one lacks, and can choose the wrong order."], "caution": "Some of these results are doubtful; see the notes after them.", "structure": {"cell": {"a": 6.437, "b": 3.98, "c": 7.08}, "sites": [["Hf", "4c", 0.0019, 0.25, 0.2016], ["Co", "4c", 0.1523, 0.25, 0.5645], ["Ge", "4c", 0.2766, 0.25, 0.8935]], "relaxed_in": "r²SCAN", "starting_structure": "a calculated one from the Materials Project", "slab": {"atoms": 24, "thickness_A": 12.9, "surface_cell": {"a": 3.98, "b": 7.08, "gamma": 90.0}}}, "values": {"mean_surface_energy_J_per_m2": 2.31, "work_function_eV": [3.49, 4.81], "mean_tensile_surface_stress_averaged_over_directions_N_per_m": 1.8, "outer_atoms_move_out_from_slab_middle_A": [{"Hf": -0.19}, {"Co": -0.39}], "moment_within_spheres_of_topmost_atoms_μB": [{"Co": 0.63}, {"Co": 1.58}], "their_moment_within_spheres_in_the_crystal_μB": [{"Co": 1.01}, {"Co": 1.01}]}, "ground_state": {"method": "r²SCAN", "program": "dft", "energy_above_hull_meV_per_atom": 0, "magnetic_order": "ferromagnetic"}, "notes_on_the_results": {"notes": ["Those differ slightly, which adds to the error of any difference between the runs, and can by itself fail a check.", "The slab was started in the crystal's magnetic order, and no other was tried, but the spins of some Co atoms near a face turned over.", "The remaining notes are on the crystal's structure and ground state.", "Learned potentials relaxed some other structures of this formula and put them higher, and DFT didn't calculate them, so one may still be lower."]}, "run_times": {"this_property": ["The learned potential PET-OMat, first guess at the structure, which DFT may not use (12 atoms): 9 s on 4 vCPUs (AMD EPYC).", "The learned potential PET-OMat, screening and relaxations of candidate slabs, 3 runs (at most 96 atoms): from 58 s (1 face) to 2.8 min (13 faces) on 16 vCPUs, summing to 5.0 min.", "r²SCAN relaxation in a fixed cell, 2 runs (spin-polarised, cell with vacuum, 5 steps): 2.7 min (36 atoms, 40 k-points) and 4.3 min (24 atoms, 60 k-points) on 16 vCPUs.", "r²SCAN single point, 5 runs (spin-polarised): from 1.7 min (12 atoms, 1,232 k-points) to 3.1 min (24 atoms, 112 k-points, cell with vacuum) on 16 vCPUs (Intel Xeon), summing to 12 min.", "r²SCAN single point (12 atoms, 1,176 k-points, spin-polarised): 54 s on 16 vCPUs (AMD EPYC).", "r²SCAN relaxation in a fixed cell (24 atoms, 60 k-points, spin-polarised, cell with vacuum, 11 steps): 60 min on 16 vCPUs (Intel Xeon).", "Together these used 23 vCPU-hours.", "These runs were for 3 cuts of its faces together."]}}